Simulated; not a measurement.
{"formula": "Y2Zn2Ga", "space_group": "Cmmm", "property": "plasma frequency and Fermi velocity", "method": {"name": "r²SCAN", "program": "The DFT code and BoltzTraP2 26.3.1", "known_error": "In our tests on 28 metals, its plasma frequencies missed the measured ones by 13% in the median and were mostly too high, most of all in the magnets Fe and FeSn, at 1.7 and 2.6 times the measured."}, "notes": ["BoltzTraP2 interpolated the bands from 822 irreducible k-points. The sums over the Fermi surface are at 300 K, without spin–orbit coupling. The plasma frequency is Drude's, unscreened. All electrons are taken to have one mean free path λ, which isn't calculated. Correlations that make electrons heavier are left out."], "structure": {"cell": {"a": 4.326, "b": 13.639, "c": 3.555}, "sites": [["Y", "4i", 0, 0.1197, 0], ["Zn", "4j", 0, 0.2985, 0.5], ["Ga", "2c", 0.5, 0, 0.5]], "relaxed_in": "r²SCAN", "starting_structure": "a calculated one from the Alexandria database"}, "values": {"plasma_frequency_eV": 4.47, "rms_fermi_velocity_1e5_m_per_s": 4.72, "resistivity_times_mean_free_path_1e-16_ohm_m2": 12.4, "lowest_plasma_frequency_eV": 3.46, "highest_plasma_frequency_eV": 4.99, "resistivity_times_mean_free_path_along_best_axis_1e-16_ohm_m2": 9.72, "resistivity_times_mean_free_path_along_worst_axis_1e-16_ohm_m2": 19.1}, "ground_state": {"method": "r²SCAN", "program": "dft", "energy_above_hull_meV_per_atom": 95, "magnetic_order": "none"}, "notes_on_the_results": {"notes": ["The plasma frequency is 4.99 eV along c, 4.79 along b and 3.46 along a, with a root mean square of 4.47. On their own k-mesh, these sums have 0.72 states per eV and atom at the Fermi level.", "The resistivity times λ is 9.72 × 10⁻¹⁶ Ω m² along c, 11.6 along b and 19.1 along a, with a harmonic mean of 12.4."]}, "run_times": {"this_property": ["r²SCAN single point with band energies, 4 runs (5 atoms, 432 k-points): from 17 s (bands at 132 k-points) to 29 s (bands at 320 k-points) on 4 vCPUs (Intel Xeon), summing to 96 s.", "r²SCAN single point with band energies (5 atoms, 432 k-points, bands at 822 k-points): 4 s on 16 vCPUs (AMD EPYC).", "BoltzTraP2, band interpolation and Boltzmann transport, 3 runs (5 atoms, 5 bands): from 7 s (336 irreducible k-points) to 11 s (822 irreducible k-points) on 4 vCPUs (AMD EPYC), summing to 26 s.", "Together these used 9.2 vCPU-minutes."]}}